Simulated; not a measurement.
{"formula": "NiPdO", "space_group": "P4/mmm", "property": "magnetocrystalline anisotropy and orbital moments", "method": {"name": "r²SCAN with spin–orbit coupling, by second variation with a local stand-in for r²SCAN's exchange–correlation kernel in the spins' response", "program": "dft", "known_error": "On 20 ferromagnetic metals in our tests, given their measured structures and orders, it had the measured easy direction for 15 and the anisotropy constant within a factor of two for 10, but another order can reverse its sign."}, "notes": ["The finest k-mesh has 1,440 points, with 155 empty bands and a smearing of 0.1 eV.", "In the calculated order, spins are opposed in half of the Ni–Ni pairs at 2.84 Å and in all at 4.02 Å. The real crystal's pattern can be another.", "The remaining notes are on the crystal's structure and ground state.", "Without a U, r²SCAN can turn an insulating oxide or halide with moments into a metal.", "r²SCAN can give a metal moments that are too large, or that the real one lacks, and can choose the wrong order."], "caution": "The crystal's structure or ground state is in some doubt; see the notes after the results.", "structure": {"cell": {"a": 2.841, "c": 4.298}, "sites": [["Ni", "1a", 0, 0, 0], ["Pd", "1d", 0.5, 0.5, 0.5], ["O", "1c", 0.5, 0.5, 0]], "relaxed_in": "r²SCAN", "starting_structure": "a calculated one from the Alexandria database"}, "values": {"anisotropy_constant_MJ_per_m3": null}, "ground_state": {"method": "r²SCAN", "program": "dft", "energy_above_hull_meV_per_atom": 341, "magnetic_order": "antiferromagnetic"}, "notes_on_the_results": {"notes": ["None of the figures below is given as a value, since it is an oxide or a halide that comes out as a metal, which is often false and then spoils the anisotropy.", "Spin–orbit coupling is added to the collinear state by second variation. In r²SCAN the spin moments within atomic spheres are Ni ±1.24 μB.", "The easiest direction comes out as a. Spins along b cost 0.077 meV per magnetic atom more, and along c, the hardest, 0.312. The barrier between the first two is K = 0.354 MJ/m³, to within about 0.039 from the k-points and their smearing. The order has less symmetry than the crystal, and these directions are for one of its domains.", "Orbital moments within atomic spheres, in second variation, with the spins along a and then along b, and positive where parallel to the atom's spin: Ni 0.073 and 0.074 μB.", "The remaining notes are on the crystal's structure and ground state.", "The crystal's relaxation began in space group Cmcm with 12 atoms in the primitive cell, and ended within 0.03 Å of the higher symmetry of space group P4/mmm.", "Started from a learned potential's guess instead, DFT relaxes the crystal into another form, with space group Cmcm and 11.93 Å³ per atom, which is 23 meV per atom lower, and which the energy above the hull doesn't count.", "In its magnetic order, a distortion strains the crystal by up to 0.2%, which is averaged out in the structure that is given."]}, "run_times": {"this_property": ["r²SCAN single point with force-theorem magnetic anisotropy, 2 runs (24 atoms, 180 k-points, spin-polarised): 2.4 min and 9.1 min (1,440-point k-mesh for the non-self-consistent bands) on 16 vCPUs (AMD EPYC).", "pymatgen, Ewald sums of magnetic dipoles: 2 s on 4 vCPUs (Intel Xeon).", "Together these used 3.0 vCPU-hours."]}}